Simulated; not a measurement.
{"formula": "Bi2NiGaO6", "space_group": "R3", "property": "band gap", "method": {"name": "HSE06, without phonons or spin–orbit coupling, but for the values that name the coupling", "program": "dft", "known_error": "In our tests on 44 magnetic insulators of 3d metals, HSE06 missed the measured gap, mostly an edge of absorption, by 0.7 eV on average, and was usually too wide."}, "notes": ["Whether the gap is direct is judged in the zone of the magnetic cell, which is twice as large as the crystal's primitive cell and folds its bands.", "HSE06 can hold up moments and open a false gap in a compound that is really a metal, as many with one d electron or a mixed valence are.", "That is with the moments along c, and is only an estimate, since a magnet's band edges may be other states in the two methods.", "The remaining notes are on the crystal's structure and ground state.", "r²SCAN+U can choose the wrong magnetic order, or give one to a crystal that really has none."], "caution": "The crystal's structure or ground state is in some doubt; see the notes after the results.", "values": {"band_gap_eV": 1.03, "gap_type": "indirect", "least_direct_gap_eV": 1.28, "band_gap_with_spin_orbit_eV": 1.02, "sizes_of_the_largest_moments_within_atomic_spheres_μB": {"Ni": 1.72, "O": 0.23}}, "structure": {"cell": {"a": 5.507, "c": 13.96}, "sites": [["Bi", "3a", 0, 0, 0], ["Bi", "3a", 0, 0, 0.4935], ["Ni", "3a", 0, 0, 0.216], ["Ga", "3a", 0, 0, 0.7169], ["O", "9b", 0.0813, 0.7203, 0.2852], ["O", "9b", 0.0963, 0.3469, 0.7818]], "relaxed_in": "r²SCAN+U (U = 2.4 eV on Ni)", "starting_structure": "a calculated one from the Alexandria database"}, "ground_state": {"method": "r²SCAN+U", "program": "dft", "energy_above_hull_meV_per_atom": 91, "band_gap_eV": 0.39, "band_gap_with_spin_orbit_eV": 0.38, "magnetic_order": "antiferromagnetic", "kind_of_order_is_decided_in_this_method": false}, "notes_on_the_results": {"notes": ["The gap with spin–orbit coupling is HSE06's, less the 0.01 eV that the coupling takes from the gap in r²SCAN+U on this structure.", "The coupling changes the ground state's gap, and its direct gaps on average, by so little that the bands are taken not to be inverted by it.", "The remaining notes are on the crystal's structure and ground state.", "The magnetic order is undecided, since the states that were compared may fill their orbitals differently."]}, "run_times": {"this_property": ["HSE06 single point with band energies (20 atoms, 32 k-points, bands at 7 k-points, spin-polarised): 3.8 min on 16 vCPUs (AMD EPYC)."]}}